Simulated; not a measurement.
{"step": "cyclo[CH(SiI2)CHCHCHCH]* → (Cp)* + SiI2*", "abbreviations": {"Cp": "cyclopentadienyl, C5H5"}, "face": "TaSi₂(10-12)", "about": "Part of a network of reactions for the thermal atomic layer deposition of TaSi2 on itself. The slab was cut from the crystal at rev-vdW-DF2's lattice (a = 4.800, c = 6.586 Å), and is 7.6 Å thick, with its lowest 52% of atoms held and Si outermost. In rev-vdW-DF2 it had the lowest surface energy of 24 endings of 6 low-index faces that aren't polar, each in its smallest cell, at chemical potentials midway between those of the film's equilibria with its two neighbouring solids. In rev-vdW-DF2's tests of this slab with Cl, CO and an adatom, a finer k-mesh than the energies' moved an energy of adsorption by up to 0.009 eV (0.6%), a wider cell (where the site was the same) by 0.01 eV (0.7%), and more held layers by 0.06 eV (3.8%), where the percentages are of those energies' mean size.", "method": "Plane-wave PAW DFT in our DFT code. rev-vdW-DF2 made the structures and vibrations, from starts that learned potentials proposed, and r²SCAN+rVV10, optB88-vdW and RPBE are single points on those structures. optB88-vdW is close kin to rev-vdW-DF2, so their agreement shows little, and RPBE has no dispersion, so it binds large fragments too weakly. A star marks what is adsorbed. Each fragment is alone in its cell on a clean face, where a film that grows is crowded and rough. Energies are electronic, with no zero-point energy unless they say so. The slab is Ta27Si60, with its lowest 45 atoms held, in a cell of 1.53 nm² by 25 Å, with a dipole correction. Its k-mesh is 2×2 shifted for structures and 3×3 shifted for energies, which are extrapolated from a Gaussian smearing of 0.2 eV. Each energy had a search for lower electronic states. rev-vdW-DF2's also tested for a magnet, and the other methods have spin only where it found one. Wavenumbers are with the slab held still, so by the reduced mass the stretch of a bond to one of its atoms is too low, by up to about half where that atom is much the lighter. Reactants and products are each at their lowest found, and apart, from runs that aren't among those timed here. Atoms count as bonded within 1.22 times the sum of their covalent radii plus 0.1 Å, and hollows of different stacking aren't told apart.", "search": "The learned potential PET-MAD began 18 scans and 40 guesses with the bonds half made, and refined the lowest, which it also tried at 24 other places. Another learned potential climbed from 32 copies of the lowest tops. DFT tried 4 of the lowest paths, and a lower one may exist. Moves between sites and conformers are taken to be faster than the step. One calculator jumped between all these structures, which is the likely cause of any warning on its trajectory's energy.", "known_errors": ["Against 15 barriers of small molecules on Ru, Rh, Ir and NiAl, derived from measurements (three are those of functionals that match molecular beams, one of them RPBE), the mean absolute error was 0.41 eV (46% of the mean size) in rev-vdW-DF2, 0.50 (55%) in r²SCAN+rVV10, 0.35 (39%) in optB88-vdW and 0.16 (18%) in RPBE. On average rev-vdW-DF2 put the 7 from the gas 0.56 eV (77%) too low, the 5 splittings on the surface 0.29 eV (31%) too low and the 3 recombinations 0.28 eV (22%) too high. In rev-vdW-DF2, 29 differences between them of over 0.2 eV (0.87 on average) were 58% off, and 86% had the right sign. So rev-vdW-DF2 missed our pass mark (0.2 eV and 25%, with differences under 50% off and 85% right in sign). RPBE met it. Trends between faces are barely tested. No measured case had a halogen, a precursor or a large ligand, or was on Mo or a silicide.", "A random 162 steps were searched again on PET-MAD alone, about three times as hard and from another seed. In rev-vdW-DF2 its top was over 0.1 eV lower (about 14% of a typical barrier) in 24, and that much higher in 11. Only 10 of the lower ones were converged saddles that lead to the products, and those were at most 0.5 eV lower.", "As a test of the program alone, VASP made r²SCAN+rVV10 single points on the same structures for 1099 steps of smaller fragments without spin. Its barriers differed from our DFT code's by a mean 0.004 eV (0.6% of their mean size), and by at most 0.03."], "outcome": "The top is a saddle that was converged on DFT's forces, with a negative curvature along its mode. DFT relaxations from its two sides gave the structures before and after it. Those could stop at 0.05 eV/Å, so either may be a shelf and no true minimum.", "top_above_the_reactants_eV": {"rev-vdW-DF2": 1.13, "r²SCAN+rVV10": 1.12, "optB88-vdW": 1.15, "RPBE": 0.94, "range": "0.21 eV, 19% of their mean size (0.03 eV without RPBE)"}, "reaction_energy_eV": {"rev-vdW-DF2": 0.47, "r²SCAN+rVV10": 0.43, "optB88-vdW": 0.46, "RPBE": 0.06, "range": "0.41 eV, 115% of their mean size (0.04 eV without RPBE)", "signs": "agree"}, "rates": {"about": "By transition-state theory, at kT/h over the highest in free energy of the top and the two sides, with no tunnelling, diffusion or count of equivalent paths. Where two fragments meet, a constant is per site, and is to be multiplied by both coverages. The adsorbate's atoms vibrate harmonically on a rigid slab, with imaginary modes and those under 50 cm⁻¹ raised to that, which understates the entropy of what is loosely bound.", "°C": [200, 300, 400], "forward": {"rev-vdW-DF2_zero_point_change_to_the_top_eV": -0.09, "rev-vdW-DF2_prefactor_over_the_top_at_300_°C_per_s": "2.5e+13", "log10_rate_constant_per_s": {"rev-vdW-DF2": [2.2, 4.2, 5.7], "r²SCAN+rVV10": [2.3, 4.3, 5.7], "optB88-vdW": [2.0, 4.0, 5.5], "RPBE": [4.3, 5.9, 7.1], "range": [2.3, 1.9, 1.6], "range_without_RPBE": [0.3, 0.3, 0.2]}}, "backward": {"rev-vdW-DF2_zero_point_change_to_the_top_eV": -0.06, "rev-vdW-DF2_prefactor_over_the_top_at_300_°C_per_s": "9.0e+11", "log10_rate_constant_per_s": {"rev-vdW-DF2": [5.6, 6.7, 7.5], "r²SCAN+rVV10": [5.2, 6.4, 7.2], "optB88-vdW": [5.3, 6.4, 7.3], "RPBE": [3.2, 4.8, 5.8], "range": [2.4, 1.9, 1.7], "range_without_RPBE": [0.4, 0.3, 0.3]}}}, "in_rev-vdW-DF2": {"apart": {"cyclo[CH(SiI2)CHCHCHCH]*": "Si to 1 Si and 1 Ta; I to 1 Si and 1 Ta; C to 1 Si (×2); C to 1 Ta (×2)", "(Cp)*": "C to 1 Ta (×2); C to 1 Si", "SiI2*": "I to 1 Ta; Si to 1 Si and 1 Ta"}, "along_the_path": {"before": {"eV_against_the_top_on_the_structures_mesh": -0.38, "parting_Si2–C4_Å": 1.96, "bonded": "I to 1 Ta; Si to 1 Si and 1 Ta; C to 1 Ta; C to 1 Si and 1 Ta"}, "top": {"eV_against_the_top_on_the_structures_mesh": 0.0, "parting_Si2–C4_Å": 2.41, "bonded": "I to 1 Ta; Si to 1 Si and 1 Ta; C to 1 Si; C to 1 Ta; C to 1 Si and 1 Ta"}, "after": {"eV_against_the_top_on_the_structures_mesh": -0.55, "parting_Si2–C4_Å": 3.7, "bonded": "I to 1 Ta; Si to 1 Si and 1 Ta; C to 1 Si; C to 1 Ta; C to 1 Si and 1 Ta"}}, "at_the_top": {"bonds_to_the_slab_Å": {"I1–Ta(s)": [3.19], "Si2–Ta(s)": [2.5], "Si2–Si(s)": [2.83], "C8–Si(s)": [1.97], "C10–Ta(s)": [2.25], "C12–Si(s)": [2.1], "C12–Ta(s)": [2.59]}, "own_bonds_Å": {"I1–Si2": 2.7, "Si2–I3": 2.51, "Si2–C4": 2.41, "C4–C6": 1.39, "C6–C8": 1.46, "C8–C10": 1.54, "C4–C12": 1.52, "C10–C12": 1.55}, "bader_charge_e": -1.5, "bader_charges_e": {"I1": -0.39, "Si2": 0.63, "I3": -0.44, "C4": -0.2, "C6": -0.01, "C8": -0.53, "C10": -0.33, "C12": -0.51}, "work_function_eV": {"clean": 4.94, "with_it": 4.4}, "d_band_centre_of_the_bonded_atoms_when_clean_eV": 0.62, "largest_move_of_a_slab_atom_Å": 0.42, "wavenumbers_cm-1": "230i 26 34 46 55 75 95 123 150 179 224 239 296 370 391 528 580 627 719 771 791 801 884 901 906 964 1005 1023 1040 1153 1201 1224 1280 1415 2981 2989 3006 3017 3096", "structure_Å": "I1 0.00 0.00 2.03; Si2 1.73 -2.04 1.67; I3 1.58 -3.45 3.74; C4 3.59 -0.69 2.38; H5 2.88 -0.65 3.21; C6 4.80 -1.37 2.51; H7 4.91 -2.29 3.09; C8 5.89 -0.67 1.86; H9 6.83 -0.65 2.43; C10 5.32 0.69 1.41; H11 5.72 1.54 1.97; C12 3.78 0.54 1.51; H13 3.26 1.44 1.87; Ta(s) 0.30 0.46 -1.11; Ta(s) 1.74 -2.47 -0.79; Si(s) 2.64 -0.07 -0.15; Si(s) 6.31 -1.04 -0.03; Ta(s) 4.90 1.12 -0.76"}}, "run_times": ["a search for a fragment's poses with the learned potential PET-MAD (100 atoms): 2,193 s on 16 vCPUs (Intel Xeon).", "a search for a step's saddles with the learned potential PET-MAD (100 atoms): 1,807 s on 16 vCPUs (AMD EPYC).", "rev-vdW-DF2 search for a saddle and its ends in our DFT code, with the learned potential PET-MAD choosing the steps, 2 runs (100 atoms): 742 to 5,487 s each on 16 vCPUs (AMD EPYC, Intel Xeon).", "rev-vdW-DF2 relaxation of a slab in our DFT code (87 atoms): 36 s on 16 vCPUs (AMD EPYC).", "rev-vdW-DF2 single point on a slab in our DFT code, with a search for lower electronic states, 3 runs (87 to 100 atoms): 24 to 328 s each on 16 vCPUs (AMD EPYC).", "r²SCAN+rVV10 single point on a slab in our DFT code, with a search for lower electronic states, 2 runs (87 to 100 atoms): 135 to 771 s each on 16 vCPUs (AMD EPYC, Intel Xeon).", "optB88-vdW single point on a slab in our DFT code, with a search for lower electronic states, 2 runs (87 to 100 atoms): 43 to 100 s each on 16 vCPUs (AMD EPYC).", "RPBE single point on a slab in our DFT code, with a search for lower electronic states, 2 runs (87 to 100 atoms): 48 to 89 s each on 16 vCPUs (AMD EPYC, Intel Xeon).", "searches for saddles and their ends with a learned potential, and not DFT (100 atoms): 26 s on one shared H100.", "rev-vdW-DF2 force constants of an adsorbate by finite differences in our DFT code, 3 runs (100 atoms): 563 to 748 s each on 16 vCPUs (AMD EPYC, Intel Xeon)."]}